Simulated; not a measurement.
{"series": "Capture at the levels of N_O–Ta_Hf in monoclinic HfO₂", "what_changes": "the charge", "about": "These values are gathered from the members' own records, and the series may have further members that aren't given here. A pair of members is compared in the methods that have both. The methods disagree on it if two put it in opposite orders, each by more than any stated margin, and it's otherwise too close to tell if one is within that margin. Signs are counted likewise. A percentage is null where the mean size is within the margin. Agreement between methods doesn't show that they're right.", "quantities": [{"quantity": "the level above the valence band, in eV", "methods_and_checks": ["DFT, in supercells of 120 to 224 sites, with the screened hybrid HSE06, r²SCAN with 1/ε∞ of exact exchange (DD-r²SCAN), the middle-range hybrid HISS and plain r²SCAN. Each has its own band edges and its own curves, along the line between the two charges' minima. A small v is a vacancy. HSE06's levels passed their lab check, missing 55 measured ones, mostly in Si, Ge and GaN, by 0.13 eV on average (10% of the gap), while HISS's and r²SCAN's failed it. HSE06's differences within a host missed by 0.14 eV, nearly their own mean size, its only three in oxides were about 0.4 eV too shallow, and no gate oxide or silicon nitride was checked."], "members": [{"member": "(+2/+1)", "note": "It lies on site 2 of O's 2 kinds (3 Hf at a mean 2.08 Å in the crystal). +2 is never the stable charge. +1 is never the stable charge. Its own record has further notes.", "HSE06": 1.5, "DD-r²SCAN": 1.67, "HISS": 1.91, "r²SCAN": 0.52}, {"member": "(+1/0)", "note": "It lies on site 1 of O's 2 kinds (4 Hf at a mean 2.20 Å in the crystal). +1 is never the stable charge. Its own record has further notes.", "HSE06": 1.21, "DD-r²SCAN": 1.73, "HISS": 1.82, "r²SCAN": 0.54}, {"member": "(0/-1)", "note": "It lies on site 1 of O's 2 kinds (4 Hf at a mean 2.20 Å in the crystal).", "HSE06": 5.06, "DD-r²SCAN": 5.47, "HISS": 5.6, "r²SCAN": 4.3}, {"member": "(-1/-2)", "note": "It lies on site 1 of O's 2 kinds (4 Hf at a mean 2.20 Å in the crystal). Its own record has further notes. It's outside the gap in r²SCAN.", "HSE06": 5.54, "DD-r²SCAN": 5.95, "HISS": 6.22, "r²SCAN": 4.68}], "agreement": {"margin": 0.03, "all methods": {"on_each_member's_sign": {"agree": 4, "disagree": 0}, "on_each_pair's_order": {"agree": 5}}, "DD-r²SCAN against HSE06": {"on_each_member's_sign": {"agree": 4, "disagree": 0}, "on_each_pair's_order": {"agree": 5}, "mean_difference": 0.378, "mean_absolute_difference_as_percent_of_the_mean_size": 11.3, "mean_absolute_difference_in_changes_between_members_as_percent_of_their_mean_size": 6.3}, "HISS against HSE06": {"on_each_member's_sign": {"agree": 4, "disagree": 0}, "on_each_pair's_order": {"agree": 6, "disagree": 0}, "mean_difference": 0.56, "mean_absolute_difference_as_percent_of_the_mean_size": 16.8, "mean_absolute_difference_in_changes_between_members_as_percent_of_their_mean_size": 5.3}, "r²SCAN against HSE06": {"on_each_member's_sign": {"agree": 4, "disagree": 0}, "on_each_pair's_order": {"agree": 5, "disagree": 0}, "mean_difference": -0.818, "mean_absolute_difference_as_percent_of_the_mean_size": 24.6, "mean_absolute_difference_in_changes_between_members_as_percent_of_their_mean_size": 6.2}}}, {"quantity": "the mean of the two charges' relaxation energies, in eV", "methods_and_checks": ["DFT, in supercells of 120 to 224 sites, with the screened hybrid HSE06, r²SCAN with 1/ε∞ of exact exchange (DD-r²SCAN), the middle-range hybrid HISS and plain r²SCAN. Each has its own band edges and its own curves, along the line between the two charges' minima. A small v is a vacancy. These missed their lab check: 20 in HSE06, mostly in GaN, were too large by 0.17 eV on average (53% of their mean), as an offset and not a factor, though changes within a host were good to 28%."], "members": [{"member": "(+2/+1)", "note": "It lies on site 2 of O's 2 kinds (3 Hf at a mean 2.08 Å in the crystal). +2 is never the stable charge. +1 is never the stable charge. Its own record has further notes. r²SCAN's rests on an extended curve.", "HSE06": 2.95, "DD-r²SCAN": 3.08, "HISS": 3.2, "r²SCAN": 2.58}, {"member": "(+1/0)", "note": "It lies on site 1 of O's 2 kinds (4 Hf at a mean 2.20 Å in the crystal). +1 is never the stable charge. Its own record has further notes. r²SCAN's rests on an extended curve.", "HSE06": 1.22, "DD-r²SCAN": 1.29, "HISS": 1.37, "r²SCAN": 1.06}, {"member": "(0/-1)", "note": "It lies on site 1 of O's 2 kinds (4 Hf at a mean 2.20 Å in the crystal). r²SCAN's rests on an extended curve.", "HSE06": 0.82, "DD-r²SCAN": 0.88, "HISS": 0.94, "r²SCAN": 0.7}, {"member": "(-1/-2)", "note": "It lies on site 1 of O's 2 kinds (4 Hf at a mean 2.20 Å in the crystal). Its own record has further notes. r²SCAN's rests on an extended curve.", "HSE06": 0.72, "DD-r²SCAN": 0.78, "HISS": 0.82, "r²SCAN": 0.6}], "agreement": {"margin": 0.03, "all methods": {"on_each_member's_sign": {"agree": 4, "disagree": 0}, "on_each_pair's_order": {"agree": 6, "disagree": 0}}, "DD-r²SCAN against HSE06": {"on_each_member's_sign": {"agree": 4, "disagree": 0}, "on_each_pair's_order": {"agree": 6, "disagree": 0}, "mean_difference": 0.08, "mean_absolute_difference_as_percent_of_the_mean_size": 5.6, "mean_absolute_difference_in_changes_between_members_as_percent_of_their_mean_size": 3.1}, "HISS against HSE06": {"on_each_member's_sign": {"agree": 4, "disagree": 0}, "on_each_pair's_order": {"agree": 6, "disagree": 0}, "mean_difference": 0.155, "mean_absolute_difference_as_percent_of_the_mean_size": 10.9, "mean_absolute_difference_in_changes_between_members_as_percent_of_their_mean_size": 6.8}, "r²SCAN against HSE06": {"on_each_member's_sign": {"agree": 4, "disagree": 0}, "on_each_pair's_order": {"agree": 6, "disagree": 0}, "mean_difference": -0.193, "mean_absolute_difference_as_percent_of_the_mean_size": 13.5, "mean_absolute_difference_in_changes_between_members_as_percent_of_their_mean_size": 11.1}}}, {"quantity": "the classical barrier to capturing an electron, in eV, where the level is in the gap and the curves give one under 2.5", "methods_and_checks": ["DFT, in supercells of 120 to 224 sites, with the screened hybrid HSE06, r²SCAN with 1/ε∞ of exact exchange (DD-r²SCAN), the middle-range hybrid HISS and plain r²SCAN. Each has its own band edges and its own curves, along the line between the two charges' minima. A small v is a vacancy. These missed their lab check: half of 16 in HSE06 were 0.12 to 2.3 eV where the measured activation energy is under 0.09, so a high one doesn't show that the real capture is slow."], "members": [{"member": "(+2/+1)", "note": "It lies on site 2 of O's 2 kinds (3 Hf at a mean 2.08 Å in the crystal). +2 is never the stable charge. +1 is never the stable charge. Its own record has further notes. HSE06's, DD-r²SCAN's, HISS's and r²SCAN's rest on an extended curve.", "HSE06": 0.01, "DD-r²SCAN": 0.05, "HISS": 0.0, "r²SCAN": 0.0}, {"member": "(+1/0)", "note": "It lies on site 1 of O's 2 kinds (4 Hf at a mean 2.20 Å in the crystal). +1 is never the stable charge. Its own record has further notes."}, {"member": "(0/-1)", "note": "It lies on site 1 of O's 2 kinds (4 Hf at a mean 2.20 Å in the crystal). DD-r²SCAN's, HISS's and r²SCAN's rest on an extended curve.", "HSE06": 0.01, "DD-r²SCAN": 0.02, "HISS": 0.0, "r²SCAN": 0.06}, {"member": "(-1/-2)", "note": "It lies on site 1 of O's 2 kinds (4 Hf at a mean 2.20 Å in the crystal). Its own record has further notes.", "DD-r²SCAN": 0.01, "HISS": 0.06}]}, {"quantity": "the classical barrier to capturing a hole, in eV, where the level is in the gap and the curves give one under 2.5", "methods_and_checks": ["DFT, in supercells of 120 to 224 sites, with the screened hybrid HSE06, r²SCAN with 1/ε∞ of exact exchange (DD-r²SCAN), the middle-range hybrid HISS and plain r²SCAN. Each has its own band edges and its own curves, along the line between the two charges' minima. A small v is a vacancy. These missed their lab check: half of 16 in HSE06 were 0.12 to 2.3 eV where the measured activation energy is under 0.09, so a high one doesn't show that the real capture is slow."], "members": [{"member": "(+2/+1)", "note": "It lies on site 2 of O's 2 kinds (3 Hf at a mean 2.08 Å in the crystal). +2 is never the stable charge. +1 is never the stable charge. Its own record has further notes."}, {"member": "(+1/0)", "note": "It lies on site 1 of O's 2 kinds (4 Hf at a mean 2.20 Å in the crystal). +1 is never the stable charge. Its own record has further notes. HSE06's and r²SCAN's rest on an extended curve.", "HSE06": 0.0, "DD-r²SCAN": 0.07, "HISS": 0.06, "r²SCAN": 0.06}, {"member": "(0/-1)", "note": "It lies on site 1 of O's 2 kinds (4 Hf at a mean 2.20 Å in the crystal). HSE06's is over 2.5."}, {"member": "(-1/-2)", "note": "It lies on site 1 of O's 2 kinds (4 Hf at a mean 2.20 Å in the crystal). Its own record has further notes. HSE06's is over 2.5."}]}]}